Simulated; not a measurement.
{"formula": "Os2As3P", "space_group": "Pm", "property": "Bader charges", "method": {"name": "r²SCAN, with Bader's analysis of the density", "program": "our DFT code", "known_error": "In our tests on over 100 crystals, our DFT code's and VASP's mean charges of an element differed by 0.01 e in the median, and by about 0.3 e at most, in perchlorates, where our DFT code's match a calculation with all the electrons."}, "notes": ["A Bader charge is not an oxidation state: in a salt it's usually smaller, and in an alloy it also counts how the atoms share the space.", "Our own script averages the atoms' charges, and gives any maximum of the density on a bond between two like atoms of a non-metal or metalloid to those atoms.", "The values leave out spin–orbit coupling.", "The remaining notes are on the crystal's structure and ground state.", "With spin–orbit coupling a gap in r²SCAN is usually too narrow, so it needn't be nearer the real one than the gap without."], "values": {"mean_charges_e": {"Os": 0.01, "As": 0.02, "P": -0.1}, "mean_basin_volumes_Å3": {"Os": 16.7, "As": 16.7, "P": 15.3}}, "structure": {"cell": {"a": 5.345, "b": 3.015, "c": 6.137, "beta": 90.9}, "sites": [["Os", "1a", 0, 0, 0], ["Os", "1b", 0.4817, 0.5, 0.4852], ["As", "1a", 0.1575, 0, 0.629], ["As", "1a", 0.816, 0, 0.3609], ["As", "1b", 0.6492, 0.5, 0.8677], ["P", "1b", 0.3128, 0.5, 0.129]], "relaxed_in": "r²SCAN", "starting_structure": "a calculated one from the Open Quantum Materials Database"}, "ground_state": {"method": "r²SCAN", "program": "our DFT code", "energy_above_hull_meV_per_atom": 11, "magnetic_order": "none"}, "notes_on_the_results": {"notes": ["The remaining notes are on the crystal's structure and ground state.", "At its size, the gap in r²SCAN is typically 20 to 40% too narrow, by our tests, and can be under half the real one."]}, "run_times": {"this_property": ["Our DFT code, r²SCAN single point with Bader charges (6 atoms, 360 k-points): 39 s on 4 vCPUs (Intel Xeon)."]}}